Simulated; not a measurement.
{"material": "AlAs₀.₁₂₅P₀.₇₅Sb₀.₁₂₅/Ge₀.₉₃₇₅Sn₀.₀₆₂₅ on Ge(110)", "family": "junctions between semiconductors of different families", "design": {"substrate": "Ge", "face": "110", "first": "AlAs0.125P0.75Sb0.125", "second": "Ge0.9375Sn0.0625"}, "junction": "AlAs₀.₁₂₅P₀.₇₅Sb₀.₁₂₅/Ge₀.₉₃₇₅Sn₀.₀₆₂₅ on Ge(110)", "substrate": "Ge", "face": "110", "method": "VASP. Each layer is strained to the substrate's lattice and relaxed in r²SCAN+rVV10. Its band edges are HSE06's, plus the shift that spin–orbit coupling gives the valence edge in r²SCAN. A superlattice of the two, relaxed in r²SCAN, lines them up. An alloy's conduction edge is the centre of its lowest unfolded valley. Its valence edge comes from the centre of its cell's three top levels, split again by the standard three-band formula, with its parents' calculated splitting under this strain and the cell's own strength of spin–orbit coupling.", "check_against_measurements": {"summary": "Against 14 measured junctions between families, the barrier for holes missed by 0.38 eV on average and by up to 0.75. Ten have germanium or its tin alloy as one side, six of them from one laboratory, and all ten steps came out too large in size. Only two join a III–V to a II–VI, and both came out about 0.2 eV too small. The other two, with silicon and copper chloride, came out 0.6 eV too small, and silicon-rich layers were left out of these rules after that was seen. Ten were measured on (001), where the offset depends on the interface's make-up, and all were calculated on (110). Barriers for electrons missed by 0.34 on average, their changes were no better than predicting none, and the gaps weren't scored.", "properties": {"barrier for holes": {"bar": "missed, with values 0.38 eV off on average against a bar of 0.34, though its error in a change is 0.17 where predicting no change has 0.49", "least_change_taken_as_resolved": "0.65 eV"}}, "failed": {"barrier for electrons": "an error in a change of 0.34 eV, against a bar of 0.17 and 0.33 for predicting no change"}}, "limits": "The atoms are at rest and the interfaces abrupt. Each layer is taken as coherent and uniform, whether or not it could be grown so. This method's gaps are mostly too small, by up to about 0.3 eV in cubic III–V compounds, 0.5 in cubic II–VI ones and 0.9 in ZnO, so it can close a narrow gap that is really open. Real interfaces between families mix and dope each other, which is left out. Against the centre of the top levels in cells of 256 atoms, in r²SCAN without spin–orbit coupling, an alloy's valence edge was mostly within 0.04 eV, but up to 0.12 too low in alloys of very unlike anions, whose highest, partly localised level lay up to 0.18 above it. The small cell also mixes the valleys, so the conduction edge can lie 0.3 eV above the cell's lowest level, and is then uncertain by about 0.1.", "definition": "A barrier is the step in energy that a carrier meets in passing from the first layer into the second, as the mean of the superlattice's two interfaces. For electrons it is the second layer's conduction edge less the first's, and for holes the first layer's valence edge less the second's.", "barriers_eV": {"HSE06": {"electrons": 0.121, "holes": -1.273}, "HSE06 with spin–orbit coupling": {"electrons": 0.121, "holes": -1.315}}, "alignment_as_calculated": "of type II, with electrons in the first layer and holes in the second, whose edges lie 0.36 eV apart (within the method's error of touching), though its smaller barrier is near enough to zero for the method's error to change the type", "first_layer": {"material": "AlAs0.125P0.75Sb0.125", "cell": "one special quasirandom structure of 32 atoms", "unstrained_a_by_Vegards_law_A": 5.576, "mean_strain_in_plane_percent": 1.33, "strain_along_growth_axis_percent": -0.84, "mean_tensile_stress_in_plane_GPa": 2.4, "mean_bond_lengths_A": {"Al–As": 2.463, "Al–P": 2.399, "Al–Sb": 2.594}, "band_gap_eV": {"HSE06": 1.738, "HSE06 with spin–orbit coupling": 1.677}, "HSE06_valleys_above_conduction_edge_eV": {"X": [0.0, 0.03, 0.05], "Δ": [0.16, 0.16, 0.17], "L": [0.94, 0.89, 1.1, 1.14], "Γ": [1.27]}, "splitting_of_top_two_valence_bands_from_its_parents_under_this_strain_eV": 0.118, "small_cells_own_highest_level_above_the_valence_edge_eV": 0.149, "structure_before_relaxing": {"cell_A": [[7.99, 0.0, 0.0], [0.0, 11.3, 0.0], [0.0, 0.0, 7.824]], "symbols": ["Al", "As", "Al", "P", "Al", "P", "Al", "P", "Al", "Sb", "Al", "As", "Al", "P", "Al", "Sb", "Al", "P", "Al", "P", "Al", "P", "Al", "P", "Al", "P", "Al", "P", "Al", "P", "Al", "P"], "positions_A": [[0.0, 0.0, 0.978], [0.0, 1.412, 2.934], [1.998, 2.825, 2.934], [1.998, 4.238, 0.978], [0.0, 0.0, 4.89], [0.0, 1.412, 6.846], [1.998, 2.825, 6.846], [1.998, 4.238, 4.89], [0.0, 5.65, 0.978], [0.0, 7.062, 2.934], [1.998, 8.475, 2.934], [1.998, 9.888, 0.978], [0.0, 5.65, 4.89], [0.0, 7.062, 6.846], [1.998, 8.475, 6.846], [1.998, 9.888, 4.89], [3.995, 0.0, 0.978], [3.995, 1.412, 2.934], [5.993, 2.825, 2.934], [5.993, 4.238, 0.978], [3.995, 0.0, 4.89], [3.995, 1.412, 6.846], [5.993, 2.825, 6.846], [5.993, 4.238, 4.89], [3.995, 5.65, 0.978], [3.995, 7.062, 2.934], [5.993, 8.475, 2.934], [5.993, 9.888, 0.978], [3.995, 5.65, 4.89], [3.995, 7.062, 6.846], [5.993, 8.475, 6.846], [5.993, 9.888, 4.89]]}, "structure_after_relaxing": {"cell_A": [[7.99, 0.0, 0.0], [0.0, 11.3, 0.0], [0.0, 0.0, 7.819]], "symbols": ["Al", "As", "Al", "P", "Al", "P", "Al", "P", "Al", "Sb", "Al", "As", "Al", "P", "Al", "Sb", "Al", "P", "Al", "P", "Al", "P", "Al", "P", "Al", "P", "Al", "P", "Al", "P", "Al", "P"], "positions_A": [[-0.051, -0.001, 0.937], [-0.027, 1.472, 2.915], [2.04, 2.854, 2.934], [2.03, 4.216, 0.951], [-0.147, 0.079, 4.929], [-0.03, 1.47, 6.861], [2.02, 2.794, 6.844], [2.03, 4.217, 4.917], [-0.018, 5.49, 0.856], [-0.027, 7.037, 2.925], [2.16, 8.424, 2.823], [2.026, 9.928, 0.927], [-0.004, 5.511, 5.02], [-0.038, 7.011, 6.862], [1.999, 8.291, 6.927], [2.016, 9.923, 4.914], [4.042, 0.064, 0.951], [4.024, 1.473, 2.914], [5.952, 2.89, 2.919], [5.963, 4.218, 0.949], [4.121, 0.145, 4.908], [4.023, 1.476, 6.86], [5.971, 2.828, 6.856], [5.964, 4.219, 4.916], [4.021, 5.614, 0.962], [4.05, 7.011, 2.916], [5.861, 8.591, 2.932], [5.96, 9.924, 0.946], [4.005, 5.633, 4.903], [4.025, 7.018, 6.857], [5.974, 8.457, 6.85], [5.951, 9.924, 4.923]]}}, "second_layer": {"material": "Ge0.9375Sn0.0625", "cell": "one special quasirandom structure of 32 atoms", "unstrained_a_by_Vegards_law_A": 5.705, "mean_strain_in_plane_percent": -0.96, "strain_along_growth_axis_percent": 0.59, "mean_tensile_stress_in_plane_GPa": -1.8, "mean_bond_lengths_A": {"Ge–Ge": 2.445, "Ge–Sn": 2.568}, "band_gap_eV": {"HSE06": 0.585, "HSE06 with spin–orbit coupling": 0.482}, "HSE06_valleys_above_conduction_edge_eV": {"L": [0.16, 0.18, 0.0, 0.01], "Γ": [0.06], "Δ": [0.37, 0.37, 0.25], "X": [0.48, 0.53, 0.34]}, "splitting_of_top_two_valence_bands_from_its_parents_under_this_strain_eV": 0.075, "small_cells_own_highest_level_above_the_valence_edge_eV": 0.0, "structure_before_relaxing": {"cell_A": [[7.99, 0.0, 0.0], [0.0, 11.3, 0.0], [0.0, 0.0, 8.115]], "symbols": ["Ge", "Ge", "Ge", "Ge", "Ge", "Ge", "Ge", "Ge", "Ge", "Ge", "Ge", "Ge", "Ge", "Sn", "Ge", "Ge", "Ge", "Ge", "Ge", "Ge", "Ge", "Ge", "Ge", "Ge", "Ge", "Ge", "Ge", "Ge", "Ge", "Ge", "Ge", "Sn"], "positions_A": [[0.0, 0.0, 1.014], [0.0, 1.412, 3.043], [1.998, 2.825, 3.043], [1.998, 4.238, 1.014], [0.0, 0.0, 5.072], [0.0, 1.412, 7.101], [1.998, 2.825, 7.101], [1.998, 4.238, 5.072], [0.0, 5.65, 1.014], [0.0, 7.062, 3.043], [1.998, 8.475, 3.043], [1.998, 9.888, 1.014], [0.0, 5.65, 5.072], [0.0, 7.062, 7.101], [1.998, 8.475, 7.101], [1.998, 9.888, 5.072], [3.995, 0.0, 1.014], [3.995, 1.412, 3.043], [5.993, 2.825, 3.043], [5.993, 4.238, 1.014], [3.995, 0.0, 5.072], [3.995, 1.412, 7.101], [5.993, 2.825, 7.101], [5.993, 4.238, 5.072], [3.995, 5.65, 1.014], [3.995, 7.062, 3.043], [5.993, 8.475, 3.043], [5.993, 9.888, 1.014], [3.995, 5.65, 5.072], [3.995, 7.062, 7.101], [5.993, 8.475, 7.101], [5.993, 9.888, 5.072]]}, "structure_after_relaxing": {"cell_A": [[7.99, 0.0, 0.0], [0.0, 11.3, 0.0], [0.0, 0.0, 8.116]], "symbols": ["Ge", "Ge", "Ge", "Ge", "Ge", "Ge", "Ge", "Ge", "Ge", "Ge", "Ge", "Ge", "Ge", "Sn", "Ge", "Ge", "Ge", "Ge", "Ge", "Ge", "Ge", "Ge", "Ge", "Ge", "Ge", "Ge", "Ge", "Ge", "Ge", "Ge", "Ge", "Sn"], "positions_A": [[0.003, 0.005, 1.016], [0.017, 1.429, 3.03], [2.015, 2.831, 3.028], [2.011, 4.206, 1.03], [0.086, 0.081, 5.074], [0.017, 1.43, 7.116], [1.997, 2.853, 7.116], [2.012, 4.211, 5.055], [0.013, 5.556, 1.098], [0.019, 7.027, 3.023], [2.002, 8.481, 3.04], [2.014, 9.906, 1.027], [-0.002, 5.581, 4.983], [0.014, 7.033, 7.113], [2.08, 8.563, 7.098], [2.018, 9.915, 5.055], [3.994, 0.028, 1.034], [3.98, 1.429, 3.031], [5.977, 2.808, 3.043], [5.975, 4.207, 1.03], [3.916, 0.106, 5.06], [3.98, 1.433, 7.118], [5.994, 2.831, 7.1], [5.976, 4.209, 5.055], [3.975, 5.634, 1.015], [3.981, 7.033, 3.026], [5.995, 8.399, 2.957], [5.977, 9.901, 1.037], [3.994, 5.658, 5.071], [3.972, 7.04, 7.118], [5.901, 8.482, 7.197], [5.981, 9.896, 5.058]]}}, "superlattice_before_relaxing": {"cell_A": [[7.99, 0.0, 0.0], [0.0, 11.3, 0.0], [0.0, 0.0, 31.87]], "symbols": ["Al", "As", "Al", "P", "Al", "P", "Al", "P", "Al", "Sb", "Al", "As", "Al", "P", "Al", "Sb", "Al", "P", "Al", "P", "Al", "P", "Al", "P", "Al", "P", "Al", "P", "Al", "P", "Al", "P", "Al", "As", "Al", "P", "Al", "P", "Al", "P", "Al", "Sb", "Al", "As", "Al", "P", "Al", "Sb", "Al", "P", "Al", "P", "Al", "P", "Al", "P", "Al", "P", "Al", "P", "Al", "P", "Al", "P", "Ge", "Ge", "Ge", "Ge", "Ge", "Ge", "Ge", "Ge", "Ge", "Ge", "Ge", "Ge", "Ge", "Sn", "Ge", "Ge", "Ge", "Ge", "Ge", "Ge", "Ge", "Ge", "Ge", "Ge", "Ge", "Ge", "Ge", "Ge", "Ge", "Ge", "Ge", "Sn", "Ge", "Ge", "Ge", "Ge", "Ge", "Ge", "Ge", "Ge", "Ge", "Ge", "Ge", "Ge", "Ge", "Sn", "Ge", "Ge", "Ge", "Ge", "Ge", "Ge", "Ge", "Ge", "Ge", "Ge", "Ge", "Ge", "Ge", "Ge", "Ge", "Ge", "Ge", "Sn"], "positions_A": [[7.94, 11.299, 0.937], [7.963, 1.472, 2.915], [2.04, 2.854, 2.934], [2.03, 4.216, 0.951], [7.843, 0.079, 4.929], [7.96, 1.47, 6.861], [2.02, 2.794, 6.844], [2.03, 4.217, 4.917], [7.972, 5.49, 0.856], [7.964, 7.037, 2.925], [2.16, 8.424, 2.823], [2.026, 9.928, 0.927], [7.986, 5.511, 5.02], [7.952, 7.011, 6.862], [1.999, 8.291, 6.927], [2.016, 9.923, 4.914], [4.042, 0.064, 0.951], [4.024, 1.473, 2.914], [5.952, 2.89, 2.919], [5.963, 4.218, 0.949], [4.121, 0.145, 4.908], [4.023, 1.476, 6.86], [5.971, 2.828, 6.856], [5.964, 4.219, 4.916], [4.021, 5.614, 0.962], [4.05, 7.011, 2.916], [5.861, 8.591, 2.932], [5.96, 9.924, 0.946], [4.005, 5.633, 4.903], [4.025, 7.018, 6.857], [5.974, 8.457, 6.85], [5.951, 9.924, 4.923], [7.94, 11.299, 8.756], [7.963, 1.472, 10.734], [2.04, 2.854, 10.753], [2.03, 4.216, 8.77], [7.843, 0.079, 12.748], [7.96, 1.47, 14.68], [2.02, 2.794, 14.663], [2.03, 4.217, 12.736], [7.972, 5.49, 8.675], [7.964, 7.037, 10.744], [2.16, 8.424, 10.642], [2.026, 9.928, 8.746], [7.986, 5.511, 12.839], [7.952, 7.011, 14.681], [1.999, 8.291, 14.746], [2.016, 9.923, 12.733], [4.042, 0.064, 8.77], [4.024, 1.473, 10.733], [5.952, 2.89, 10.738], [5.963, 4.218, 8.768], [4.121, 0.145, 12.727], [4.023, 1.476, 14.679], [5.971, 2.828, 14.675], [5.964, 4.219, 12.735], [4.021, 5.614, 8.781], [4.05, 7.011, 10.735], [5.861, 8.591, 10.751], [5.96, 9.924, 8.765], [4.005, 5.633, 12.722], [4.025, 7.018, 14.676], [5.974, 8.457, 14.669], [5.951, 9.924, 12.742], [0.003, 0.005, 16.654], [0.017, 1.429, 18.668], [2.015, 2.831, 18.666], [2.011, 4.206, 16.668], [0.086, 0.081, 20.712], [0.017, 1.43, 22.754], [1.997, 2.853, 22.755], [2.012, 4.211, 20.693], [0.013, 5.556, 16.736], [0.019, 7.027, 18.661], [2.002, 8.481, 18.678], [2.014, 9.906, 16.665], [7.989, 5.581, 20.621], [0.014, 7.033, 22.751], [2.08, 8.563, 22.736], [2.018, 9.915, 20.693], [3.994, 0.028, 16.672], [3.98, 1.429, 18.669], [5.977, 2.808, 18.681], [5.975, 4.207, 16.668], [3.916, 0.106, 20.698], [3.98, 1.433, 22.756], [5.994, 2.831, 22.738], [5.976, 4.209, 20.693], [3.975, 5.634, 16.653], [3.981, 7.033, 18.664], [5.995, 8.399, 18.595], [5.977, 9.901, 16.675], [3.994, 5.658, 20.709], [3.972, 7.04, 22.756], [5.901, 8.482, 22.835], [5.981, 9.896, 20.697], [0.003, 0.005, 24.77], [0.017, 1.429, 26.784], [2.015, 2.831, 26.782], [2.011, 4.206, 24.784], [0.086, 0.081, 28.828], [0.017, 1.43, 30.87], [1.997, 2.853, 30.87], [2.012, 4.211, 28.809], [0.013, 5.556, 24.852], [0.019, 7.027, 26.777], [2.002, 8.481, 26.794], [2.014, 9.906, 24.781], [7.989, 5.581, 28.737], [0.014, 7.033, 30.867], [2.08, 8.563, 30.852], [2.018, 9.915, 28.809], [3.994, 0.028, 24.788], [3.98, 1.429, 26.785], [5.977, 2.808, 26.797], [5.975, 4.207, 24.784], [3.916, 0.106, 28.814], [3.98, 1.433, 30.872], [5.994, 2.831, 30.854], [5.976, 4.209, 28.809], [3.975, 5.634, 24.769], [3.981, 7.033, 26.78], [5.995, 8.399, 26.711], [5.977, 9.901, 24.791], [3.994, 5.658, 28.825], [3.972, 7.04, 30.872], [5.901, 8.482, 30.951], [5.981, 9.896, 28.812]]}, "superlattice_after_relaxing": {"cell_A": [[7.99, 0.0, 0.0], [0.0, 11.3, 0.0], [0.0, 0.0, 31.87]], "symbols": ["Al", "As", "Al", "P", "Al", "P", "Al", "P", "Al", "Sb", "Al", "As", "Al", "P", "Al", "Sb", "Al", "P", "Al", "P", "Al", "P", "Al", "P", "Al", "P", "Al", "P", "Al", "P", "Al", "P", "Al", "As", "Al", "P", "Al", "P", "Al", "P", "Al", "Sb", "Al", "As", "Al", "P", "Al", "Sb", "Al", "P", "Al", "P", "Al", "P", "Al", "P", "Al", "P", "Al", "P", "Al", "P", "Al", "P", "Ge", "Ge", "Ge", "Ge", "Ge", "Ge", "Ge", "Ge", "Ge", "Ge", "Ge", "Ge", "Ge", "Sn", "Ge", "Ge", "Ge", "Ge", "Ge", "Ge", "Ge", "Ge", "Ge", "Ge", "Ge", "Ge", "Ge", "Ge", "Ge", "Ge", "Ge", "Sn", "Ge", "Ge", "Ge", "Ge", "Ge", "Ge", "Ge", "Ge", "Ge", "Ge", "Ge", "Ge", "Ge", "Sn", "Ge", "Ge", "Ge", "Ge", "Ge", "Ge", "Ge", "Ge", "Ge", "Ge", "Ge", "Ge", "Ge", "Ge", "Ge", "Ge", "Ge", "Sn"], "positions_A": [[7.937, 11.233, 0.986], [7.954, 1.391, 2.968], [2.05, 2.728, 2.996], [2.059, 4.107, 1.044], [7.84, -0.017, 4.966], [7.96, 1.377, 6.891], [2.016, 2.702, 6.862], [2.024, 4.131, 4.946], [7.994, 5.289, 0.957], [7.949, 6.933, 2.958], [2.157, 8.296, 2.778], [2.044, 9.903, 0.94], [7.984, 5.428, 5.066], [7.952, 6.922, 6.908], [1.997, 8.204, 6.927], [2.008, 9.815, 4.88], [4.04, 0.046, 1.021], [4.029, 1.383, 3.005], [5.939, 2.795, 2.935], [5.933, 4.116, 0.942], [4.12, 0.032, 4.964], [4.017, 1.383, 6.895], [5.969, 2.735, 6.867], [5.964, 4.135, 4.93], [3.995, 5.55, 1.002], [4.052, 6.912, 2.97], [5.851, 8.489, 2.989], [5.936, 9.901, 1.072], [4.001, 5.537, 4.946], [4.021, 6.93, 6.888], [5.975, 8.358, 6.877], [5.955, 9.825, 4.968], [7.939, 11.205, 8.78], [7.963, 1.381, 10.755], [2.04, 2.757, 10.741], [2.027, 4.127, 8.777], [7.839, -0.032, 12.758], [7.962, 1.386, 14.673], [2.007, 2.706, 14.626], [2.035, 4.115, 12.705], [7.972, 5.402, 8.718], [7.963, 6.944, 10.8], [2.159, 8.336, 10.669], [2.023, 9.832, 8.76], [7.988, 5.383, 12.879], [7.958, 6.942, 14.679], [1.993, 8.223, 14.803], [2.024, 9.839, 12.77], [4.039, -0.033, 8.798], [4.021, 1.382, 10.75], [5.949, 2.794, 10.738], [5.961, 4.129, 8.776], [4.125, 0.06, 12.745], [4.023, 1.398, 14.701], [5.985, 2.761, 14.694], [5.957, 4.115, 12.731], [4.015, 5.521, 8.804], [4.045, 6.919, 10.755], [5.856, 8.492, 10.732], [5.959, 9.834, 8.769], [4.001, 5.528, 12.736], [4.02, 6.958, 14.662], [5.987, 8.375, 14.592], [5.943, 9.839, 12.688], [0.001, 0.041, 16.656], [0.025, 1.533, 18.636], [2.01, 2.965, 18.618], [1.988, 4.258, 16.554], [0.089, 0.185, 20.684], [0.017, 1.538, 22.727], [2.0, 2.962, 22.742], [2.017, 4.31, 20.672], [0.003, 5.686, 16.672], [0.027, 7.153, 18.613], [2.003, 8.614, 18.725], [1.987, 9.878, 16.638], [7.986, 5.672, 20.553], [0.014, 7.134, 22.687], [2.083, 8.665, 22.739], [2.026, 10.029, 20.721], [3.993, 0.007, 16.641], [3.971, 1.525, 18.59], [5.981, 2.908, 18.671], [6.005, 4.265, 16.646], [3.916, 0.226, 20.65], [3.984, 1.544, 22.718], [5.996, 2.94, 22.735], [5.973, 4.299, 20.685], [3.996, 5.66, 16.66], [3.974, 7.146, 18.628], [5.994, 8.515, 18.55], [6.004, 9.898, 16.536], [3.999, 5.761, 20.674], [3.977, 7.144, 22.728], [5.903, 8.593, 22.821], [5.977, 10.002, 20.667], [0.006, 0.115, 24.743], [0.018, 1.537, 26.759], [2.017, 2.944, 26.799], [2.016, 4.311, 24.782], [0.089, 0.202, 28.804], [0.014, 1.464, 30.895], [2.011, 2.896, 30.86], [2.006, 4.348, 28.832], [0.015, 5.664, 24.796], [0.019, 7.139, 26.714], [2.002, 8.587, 26.766], [2.017, 10.014, 24.768], [7.981, 5.73, 28.685], [0.025, 7.035, 30.906], [2.078, 8.592, 30.745], [2.014, 10.023, 28.766], [3.993, 0.141, 24.751], [3.983, 1.533, 26.756], [5.978, 2.916, 26.792], [5.977, 4.315, 24.777], [3.921, 0.202, 28.78], [3.984, 1.465, 30.864], [5.982, 2.863, 30.783], [5.985, 4.335, 28.794], [3.98, 5.742, 24.746], [3.983, 7.141, 26.757], [5.997, 8.514, 26.724], [5.977, 10.013, 24.789], [4.005, 5.785, 28.812], [3.965, 7.073, 30.914], [5.907, 8.529, 31.007], [5.993, 9.99, 28.863]]}, "run_times": ["r²SCAN+rVV10 relaxation of a strained layer in VASP, 2 runs (32 atoms): 939 to 1,454 s each on 16 vCPUs (AMD EPYC).", "r²SCAN and HSE06 levels of a strained layer in VASP, 2 runs (32 atoms): 631 to 3,406 s each on 16 vCPUs (AMD EPYC, Intel Xeon).", "r²SCAN levels of a strained layer, without and with spin–orbit coupling, in VASP, 2 runs (32 atoms): 214 to 785 s each on 16 vCPUs (AMD EPYC).", "r²SCAN relaxation of the superlattice in VASP (128 atoms): 1,598 s on 60 vCPUs (Intel Xeon)."]}